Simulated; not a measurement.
{"formula": "Ti4N5", "space_group": "I4/m", "property": "electric field gradients and quadrupole couplings", "method": {"name": "r²SCAN", "program": "dft", "known_error": "In our tests on 74 crystals, 83 quadrupole couplings of various elements lay typically 10% from the measured ones, and within 25% four times in five, though small ones can be far off."}, "notes": ["The gradients are for atoms at rest. Vzz is the tensor's principal value of largest size. A coupling is the size of eQVzz/h, for the isotope's tabulated quadrupole moment Q (Stone, IAEA, INDC(NDS)-0833, 2021). A site's number counts its element's sites in the structure's order."], "caution": "Some of these results are doubtful; see the notes after them.", "structure": {"cell": {"a": 6.655, "c": 4.133}, "sites": [["Ti", "8h", 0.1035, 0.2893, 0], ["N", "2a", 0, 0, 0], ["N", "8h", 0.1857, 0.6088, 0]], "relaxed_in": "r²SCAN", "starting_structure": "a calculated one from the Alexandria database"}, "values": {"sites": {"Ti": {"Vzz_1e21_V_per_m2": -3.13, "asymmetry": 0.76, "isotope": "49Ti", "quadrupole_coupling_size_MHz": 18.7, "highest_NQR_line_MHz": 3.76}, "N1": {"Vzz_1e21_V_per_m2": 0.27, "asymmetry": 0.0, "Vzz_axis": "along c", "isotope": "14N", "quadrupole_coupling_size_MHz": 0.136, "highest_NQR_line_MHz": 0.102}, "N2": {"Vzz_1e21_V_per_m2": -0.79, "asymmetry": 0.45, "Vzz_axis": "at right angles to c", "isotope": "14N", "quadrupole_coupling_size_MHz": 0.392, "highest_NQR_line_MHz": 0.339}}}, "ground_state": {"method": "r²SCAN", "program": "dft", "energy_above_hull_meV_per_atom": 43, "magnetic_order": "none"}, "notes_on_the_results": {"notes": ["By Löwdin's projections, N1's p orbital along the axis of Vzz holds 1.38 electrons, and the two across it 1.39 each on average; N2's p orbital along the axis of Vzz holds 1.43 electrons, and the two across it 1.41 each on average. These counts move charge from anions to cations, so they compare only between sites with like neighbours, and to about 0.03 electron. In our tests an imbalance of under 0.2 electron followed the gradient poorly.", "At Ti, a coarser mesh of k-points may change the gradient by up to a quarter, or by 0.04 × 10²¹ V/m² where it is small."]}, "run_times": {"this_property": ["r²SCAN single point with electric field gradients, 2 runs (9 atoms): 9 s (2,048 k-points) and 12 s (4,860 k-points) on 16 vCPUs (AMD EPYC).", "r²SCAN single point (9 atoms, 1,215 k-points): 13 s on 4 vCPUs (AMD EPYC).", "Together these used 6.5 vCPU-minutes."]}}